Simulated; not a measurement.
{"material": "Mg₂Y on AlGaN₂(000-1)", "family": "contacts to nitride semiconductors", "design": {"semiconductor": "AlGaN2", "face": "(000-1)", "contact": "Mg2Y"}, "name": "Mg₂Y on AlGaN₂(000-1)", "semiconductor": "AlGaN2", "semiconductor_face": "(000-1)", "contact": "Mg2Y", "contact_structure": "relaxed from COD 1538856", "contact_space_group": "P6_3/mmc", "spin": "none, so any magnetic order is left out", "terminating_element": null, "segregated_element": null, "method": "Periodic cells of alternating semiconductor and contact, each with two interfaces and its own orientation of the contact, which takes the strain. The learned potential PET-MAD chose each cell's endings and arrangement. Our DFT code then relaxed all but the semiconductor's middle in r²SCAN (PAW, 480 eV). A barrier joins r²SCAN's Fermi level to the bulk's HSE06 band edges through the electrostatic potential in that middle, with spin–orbit coupling in the valence edge. It is the named face's, and the interface energy is the mean of that face's and the opposite one's. The interface energy is against the bulk semiconductor and the strained contact, whose strain energy is the learned potential's, at the chemical potentials given, which are in the middle of any range that is left free, and against the pure element for any added atoms. That with no reservoir has each cell at the potentials that favour it least, of those that the two crystals allow with the difference between the two mixed elements held as given. A relaxation has settled once its forces are under 0.12 eV/Å and the next step promises under 0.03 eV, or once they are under 0.35 eV/Å and two steps have gained under 0.03 eV.", "check_against_measurements": {"summary": "This method failed its comparison with measurements on such contacts. Against published electron barriers of 13 contacts on GaN and AlN, it was 1.16 eV off (root mean square), though studies of n-type and p-type layers differ by more than that among themselves. Within one study, the difference between two contacts was 1.00 eV off, which is worse than the 0.42 eV of predicting none. AlGaN₂, BN, most compounds and interface energies are unchecked. That comparison came before the search was made to favour stoichiometric faces, and a rerun of most of its cases was still worse than predicting none. The calculated gaps of GaN and AlN are 3.15 and 5.61 eV, against a measured 3.43 (Liu et al., MRS Proceedings) and 6.02 (Physical Review B 82, 075208, 2010). So these values are this method's, and aren't known to be a real contact's.", "properties": {}}, "notes": ["across this face the ordered alloy is a stack of pure planes, and each face is tried with only three of its four endings, so which parent compound's layer the contact meets, and a surplus of up to a plane, needn't be a preference", "on this polar face the barrier is rough, as the potential's slope in the semiconductor's middle is followed in a straight line to the face", "every interface is clean and at 0 K; the search lets the outer 3 to 4 Å of each crystal mix, which for a reactive metal can take up most or all of the contact, as that may be only 11 Å thick", "the search is short and can miss the lowest arrangement, and the barriers have no image lowering or band bending", "the k-mesh is shifted to leave out the zone's centre, so states at a band's very edge aren't sampled; a negative barrier means that the Fermi level lies in the band, and its size is rough", "VASP supplied the band edges' small steps from the k-mesh to the true extrema, and the spin–orbit shift", "the two mixed elements' chemical potentials differ as the energies of formation of AlN and GaN do, or as nearly as the contact allows", "in choosing the cells, any more or less N than a stoichiometric face has was priced at whichever end of the semiconductor's range of chemical potentials favours it least", "AlGaN₂ is an ordered crystal, which stands for the alloy with equal parts", "the search could add or remove outer atoms, so the element that meets the contact needn't be the one that usually ends this face"], "caution": "Some of these results are doubtful; see the notes after them.", "electron_barrier_eV": 1.46, "hole_barrier_eV": 2.73, "hse06_band_gap_eV": 4.18, "interface_energy_J_per_m2": -0.44, "interface_energy_with_no_reservoir_J_per_m2": 0.08, "values_are": "means over the cells", "cells_without_a_result": 0, "barrier_standard_error_eV": 0.27, "barrier_standard_error_is": "from the 0.27 eV by which such a contact's cells usually scatter", "chemical_potentials_against_the_elements_eV": {"Al": -2.6, "Ga": -0.65, "N": -0.65, "Mg": -0.09, "Y": -0.18}, "cells": [{"contact_face": "(0001)", "contact_strains_percent": [3.9, 3.9], "area_angstrom2": 34.3, "formula": "Al16Ga17Mg13N36Y8", "electron_barrier_eV": 1.46, "hole_barrier_eV": 2.73, "interface_energy_J_per_m2": -0.44, "rough_electron_barrier_at_the_opposite_face_eV": 1.15, "depth_of_the_deepest_atom_whose_bonding_differs_from_the_bulks_angstrom": 5.1, "k_mesh": [6, 6, 1], "largest_force_eV_per_angstrom": 0.111, "relaxation_settled": true, "thickest_mixed_layer_angstrom": 2.2, "contact_atoms": 21, "contact_atoms_over_3.6_angstrom_from_the_semiconductors": 9, "structure_from_the_learned_potential": {"lattice_angstrom": [[6.291, 0.0, 0.0], [3.145, 5.448, 0.0], [1.36, -2.739, 38.421]], "species": ["Mg", "Mg", "Mg", "Ga", "N", "N", "Mg", "Y", "N", "Y", "Ga", "N", "N", "N", "Ga", "N", "Ga", "Ga", "Al", "Al", "Al", "Al", "N", "N", "N", "N", "Ga", "Ga", "Ga", "Ga", "N", "N", "N", "N", "Al", "Al", "Al", "Al", "N", "N", "N", "N", "Ga", "Ga", "Ga", "Ga", "N", "N", "N", "N", "Al", "Al", "Al", "Al", "N", "N", "N", "N", "Ga", "Ga", "Ga", "Ga", "N", "N", "N", "N", "Al", "Al", "Al", "Al", "N", "N", "N", "N", "Y", "Mg", "Y", "N", "Mg", "Mg", "Mg", "Y", "Mg", "Y", "Mg", "Mg", "Mg", "Y", "Mg", "Y"], "cartesian_positions_angstrom": [[2.022, 4.638, -13.74], [3.347, 7.319, -13.88], [6.683, 7.215, -13.504], [4.76, 4.534, -12.942], [8.315, 6.34, -12.466], [6.026, 3.339, -9.943], [3.966, 3.356, -10.398], [6.809, 1.398, -10.75], [2.753, 1.61, -10.062], [7.033, 5.226, -10.742], [2.43, 1.418, -8.232], [5.902, -0.263, -9.378], [7.921, 2.832, -7.291], [4.693, 2.732, -7.302], [3.172, 4.084, -7.648], [6.424, 5.436, -7.341], [5.104, 0.766, -7.713], [6.288, 3.596, -8.071], [-0.002, -0.002, -5.337], [7.858, 2.722, -5.395], [6.293, 5.441, -5.42], [4.722, 2.729, -5.385], [4.708, 0.915, -4.819], [6.291, 3.633, -4.832], [1.579, 0.905, -4.84], [3.146, 3.617, -4.808], [4.718, 0.908, -2.846], [6.291, 3.632, -2.846], [1.573, 0.908, -2.846], [3.145, 3.632, -2.846], [0.0, 0.0, -2.178], [7.864, 2.724, -2.178], [6.291, 5.448, -2.178], [4.718, 2.724, -2.178], [0.0, 0.0, -0.286], [7.864, 2.724, -0.286], [6.291, 5.448, -0.286], [4.718, 2.724, -0.286], [4.718, 0.908, 0.286], [6.291, 3.632, 0.286], [1.573, 0.908, 0.286], [3.145, 3.632, 0.286], [4.718, 0.908, 2.252], [6.291, 3.632, 2.252], [1.573, 0.908, 2.252], [3.145, 3.632, 2.252], [0.0, 0.0, 2.919], [7.864, 2.724, 2.919], [6.291, 5.448, 2.919], [4.718, 2.724, 2.919], [0.003, -0.002, 4.805], [7.865, 2.724, 4.803], [6.292, 5.449, 4.808], [4.717, 2.727, 4.803], [4.722, 0.91, 5.385], [6.291, 3.63, 5.391], [1.572, 0.91, 5.394], [3.143, 3.63, 5.404], [4.741, 0.923, 7.326], [6.288, 3.617, 7.337], [1.56, 0.921, 7.34], [3.139, 3.624, 7.364], [3.154, 0.007, 7.972], [3.147, 5.449, 8.032], [4.722, 2.723, 8.046], [7.848, 2.723, 8.059], [3.207, 0.028, 9.793], [3.154, 5.407, 9.908], [4.696, 2.743, 9.933], [7.854, 2.733, 9.956], [3.133, 3.622, 10.499], [1.58, 0.896, 10.599], [6.262, 3.668, 10.626], [4.739, 0.906, 10.604], [5.788, 5.264, 12.41], [2.97, 3.522, 12.542], [6.076, 1.538, 12.532], [3.8, 5.196, 13.466], [3.363, 1.797, 15.026], [8.066, 4.662, 14.92], [4.825, 4.545, 15.176], [6.505, 1.912, 16.635], [3.24, 3.667, 17.402], [6.472, 5.514, 17.972], [6.47, 0.114, 19.732], [7.97, 2.75, 19.732], [4.934, 2.76, 19.718], [6.466, 5.513, 21.681], [3.258, 3.676, 22.109], [6.51, 1.886, 22.653]]}, "structure_relaxed_in_r2scan": {"lattice_angstrom": [[6.291, 0.0, 0.0], [3.145, 5.448, 0.0], [1.384, -3.003, 38.433]], "species": ["Mg", "Mg", "Mg", "Ga", "N", "N", "Mg", "Y", "N", "Y", "Ga", "N", "N", "N", "Ga", "N", "Ga", "Ga", "Al", "Al", "Al", "Al", "N", "N", "N", "N", "Ga", "Ga", "Ga", "Ga", "N", "N", "N", "N", "Al", "Al", "Al", "Al", "N", "N", "N", "N", "Ga", "Ga", "Ga", "Ga", "N", "N", "N", "N", "Al", "Al", "Al", "Al", "N", "N", "N", "N", "Ga", "Ga", "Ga", "Ga", "N", "N", "N", "N", "Al", "Al", "Al", "Al", "N", "N", "N", "N", "Y", "Mg", "Y", "N", "Mg", "Mg", "Mg", "Y", "Mg", "Y", "Mg", "Mg", "Mg", "Y", "Mg", "Y"], "cartesian_positions_angstrom": [[2.124, 4.973, -13.688], [3.21, 7.757, -13.734], [6.538, 7.328, -13.547], [4.793, 4.669, -12.964], [8.199, 6.66, -12.316], [6.133, 3.219, -9.937], [4.266, 2.846, -10.812], [6.924, 1.267, -10.764], [2.828, 1.468, -10.018], [7.08, 5.104, -10.768], [2.37, 1.347, -8.232], [5.866, -0.152, -9.261], [7.942, 2.815, -7.291], [4.702, 2.735, -7.294], [3.172, 4.044, -7.766], [6.41, 5.408, -7.308], [5.048, 0.799, -7.747], [6.298, 3.566, -8.088], [-0.011, -0.012, -5.353], [7.866, 2.716, -5.408], [6.288, 5.429, -5.419], [4.719, 2.728, -5.389], [4.705, 0.91, -4.802], [6.295, 3.623, -4.814], [1.571, 0.897, -4.83], [3.144, 3.618, -4.789], [4.718, 0.908, -2.846], [6.291, 3.632, -2.846], [1.573, 0.908, -2.846], [3.145, 3.632, -2.846], [0.0, 0.0, -2.178], [7.864, 2.724, -2.178], [6.291, 5.448, -2.178], [4.718, 2.724, -2.178], [0.0, 0.0, -0.286], [7.864, 2.724, -0.286], [6.291, 5.448, -0.286], [4.718, 2.724, -0.286], [4.718, 0.908, 0.286], [6.291, 3.632, 0.286], [1.573, 0.908, 0.286], [3.145, 3.632, 0.286], [4.718, 0.908, 2.252], [6.291, 3.632, 2.252], [1.573, 0.908, 2.252], [3.145, 3.632, 2.252], [0.0, 0.0, 2.919], [7.864, 2.724, 2.919], [6.291, 5.448, 2.919], [4.718, 2.724, 2.919], [0.002, -0.004, 4.815], [7.865, 2.723, 4.814], [6.292, 5.448, 4.817], [4.716, 2.725, 4.814], [4.723, 0.909, 5.378], [6.291, 3.629, 5.383], [1.573, 0.909, 5.386], [3.144, 3.629, 5.394], [4.74, 0.917, 7.336], [6.29, 3.616, 7.346], [1.564, 0.916, 7.351], [3.138, 3.622, 7.371], [3.157, 0.002, 7.959], [3.15, 5.444, 8.009], [4.721, 2.721, 8.017], [7.85, 2.719, 8.036], [3.208, 0.016, 9.805], [3.154, 5.406, 9.914], [4.697, 2.736, 9.93], [7.851, 2.726, 9.964], [3.133, 3.616, 10.473], [1.583, 0.886, 10.544], [6.261, 3.66, 10.578], [4.746, 0.906, 10.55], [5.734, 5.28, 12.432], [2.99, 3.49, 12.534], [6.019, 1.561, 12.544], [3.75, 5.228, 13.453], [3.417, 1.8, 15.019], [8.099, 4.704, 14.88], [4.83, 4.546, 15.175], [6.546, 1.932, 16.65], [3.208, 3.684, 17.383], [6.45, 5.547, 17.958], [6.447, 0.14, 19.752], [7.962, 2.777, 19.74], [4.915, 2.783, 19.725], [6.471, 5.529, 21.709], [3.262, 3.712, 22.166], [6.482, 1.954, 22.669]]}}], "notes_on_the_results": {"notes": ["in cell 1 the two interfaces together hold much more N than the semiconductor's formula gives, as the search could add and remove atoms; a real contact with less N to draw on could have another barrier", "in its cell the two crystals have mixed, so the interface isn't abrupt: the barrier there is that of the mixed layer found, and not of the contact's own crystal and face, and the interface energy includes the heat of that reaction, as far as this thin cell and short search let it go", "the search could add or remove atoms at the chemical potentials given, as if from a reservoir, and the interface energy includes what that gained; had the two crystals been their only source, with pure elements left over or the alloy's proportions shifted, the same cells would give 0.08 J/m², or less if those elements reacted in turn"]}, "run_times": ["structure search with the learned potential PET-MAD (90 atoms): 541 s on 16 vCPUs (AMD EPYC).", "r²SCAN relaxation in our DFT code (90 atoms): 314 s on 16 vCPUs (Intel Xeon).", "r²SCAN single point in our DFT code (90 atoms): 393 s on 16 vCPUs (Intel Xeon)."]}